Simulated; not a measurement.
{"formula": "Cs2U2SnTe6", "space_group": "C2/m", "property": "effective masses", "method": {"name": "r²SCAN+rVV10 without spin–orbit coupling or phonons, as the bare bands' conductivity masses, averaged over each edge's carriers at 300 K", "program": "The DFT code and BoltzTraP2 26.3.1", "known_error": "Our tests don't cover masses that fail their checks, or that are from a gap under 0.1 eV."}, "notes": ["Values are capped at 50 mₑ. A heavier mass is only rough, and the interpolation's noise can make it far too light.", "In reality an actinide's 5f bands are much changed by spin–orbit coupling and by correlation, which are left out, so the figures for any edge that is made of them are only a rough guide.", "The remaining notes are on the crystal's structure and ground state.", "A partly filled 5f shell has several states in r²SCAN, and a calculation can end in one that is up to 0.1 eV per atom above the lowest, with another gap and another ranking of the magnetic orders.", "The ground state's moments on uranium are the spins alone, without the orbital moments that spin–orbit coupling brings. The real moments on uranium, and their order, may be quite different, or they may vanish.", "Spin–orbit coupling, which is left out, splits the 5f bands of uranium, and may change the band gap markedly.", "r²SCAN+rVV10 can choose the wrong magnetic order, or give one to a crystal that really has none."], "caution": "Some of these results are doubtful; see the notes after them.", "structure": {"cell": {"a": 7.769, "b": 13.497, "c": 9.325, "beta": 105.45}, "sites": [["Cs", "4g", 0, 0.1612, 0], ["U", "4h", 0, 0.3326, 0.5], ["Sn", "2c", 0, 0, 0.5], ["Te", "4i", 0.2878, 0, 0.3085], ["Te", "8j", 0.2347, 0.1713, 0.6903]], "relaxed_in": "r²SCAN+rVV10", "starting_structure": "a calculated one from the Alexandria database"}, "values": {"electron_mass_mₑ": null, "hole_mass_mₑ": null}, "ground_state": {"method": "r²SCAN+rVV10", "program": "dft", "energy_above_hull_meV_per_atom": 20, "magnetic_order": "ferromagnetic", "kind_of_order_is_decided_in_this_method": false}, "notes_on_the_results": {"notes": ["Those differ slightly, which adds to the error of any difference between the runs, and can by itself fail a check.", "Carrier masses, by BoltzTraP2 on the DFT code's bands in r²SCAN+rVV10 without spin–orbit coupling, whose gap is 0.08 eV. They are averaged over the carriers in all of a band edge's valleys at 300 K, with one relaxation time. Below, k is in the reciprocal axes of the conventional cell. The figures in these notes are only a guide, and aren't given as values.", "Electrons, whose edge lies at the zone-boundary point k = (0, 1, 0.5): 0.38 mₑ along b, 1.74 along a and 97 normal to the ab plane, with a harmonic mean of 0.93. Their density-of-states mass, that of one band with both spins which would hold as many carriers as all their valleys do, is 2.02 mₑ. At the edge's own wavevector, the next band of its spin lies 0.34 eV higher. Among the states within 0.1 eV of the edge, that vertical distance falls to about 0.19 eV. The other spin's edge lies about 1.43 eV higher.", "Holes, whose edge lies at a point near k = (0.21, 1, −0.41): 0.92 mₑ along b, 1.33 along a and 89 normal to the ab plane, with a harmonic mean of 1.62. Their density-of-states mass, that of one band with both spins which would hold as many carriers as all their valleys do, is 4.32 mₑ. At the edge's own wavevector, the next band of its spin lies 0.23 eV lower. Among the states within 0.1 eV of the edge, that vertical distance falls to about 0.13 eV. The other spin's edge lies about 0.34 eV lower.", "With a gap under 0.1 eV the masses are unsure, since a slight error in the levels could close it, or change a light mass greatly.", "The remaining notes are on the crystal's structure and ground state.", "The magnetic order is undecided, since the states that were compared may fill their orbitals differently.", "The gap depends on the magnetic order: on the k-points of the final runs in r²SCAN+rVV10, an order with opposed spins at +10.1 meV per U has a gap about 0.3 eV wider than the given order's.", "In r²SCAN+rVV10, a gap as narrow as this crystal's is often half the real one, or less."]}, "run_times": {"this_property": ["r²SCAN+rVV10 single point with band energies, 2 runs (11 atoms, 100 k-points, bands at 38 k-points, spin-polarised): 39 to 63 s each on 16 vCPUs.", "r²SCAN+rVV10 single point with band energies, 7 runs (11 atoms, 100 k-points, spin-polarised): from 99 s (bands at 1 k-point) to 5.0 min (bands at 320 k-points) on 16 vCPUs, summing to 24 min.", "BoltzTraP2, band interpolation and Boltzmann transport (11 atoms, 6 bands, 775 irreducible k-points): 19 s on 4 vCPUs (Intel Xeon).", "Together these used 6.9 vCPU-hours."]}}